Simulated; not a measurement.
{"formula": "Sr2YMnS5", "space_group": "Cmc2_1", "property": "effective masses", "method": {"name": "r²SCAN without spin–orbit coupling or phonons, as the bare bands' conductivity masses, averaged over each edge's carriers at 300 K", "program": "The DFT code and BoltzTraP2 26.3.1", "known_error": "We have no test on magnets or on bands as narrow as its holes', whose masses depend strongly on the functional, and whose real carriers often hop as small polarons."}, "notes": ["A carrier's mass is the harmonic mean over directions.", "The distance to the next band is the least at one k-point, among the states within 0.1 eV of the edge.", "The masses are averaged over magnetic domains.", "The moments are held in their order, which a real crystal may have lost at 300 K. Another order, even of nearly the same energy, can halve or double a heavy mass.", "The remaining notes are on the crystal's structure and ground state.", "r²SCAN can choose the wrong magnetic order, or give one to a crystal that really has none."], "caution": "Some of these results are doubtful; see the notes after them.", "values": {"electron_mass_mₑ": 2.9, "electron_masses_by_direction_mₑ": {"along c": 1.9, "along a": 2.8, "along b": 6.7}, "electron_density_of_states_mass_mₑ": 4.6, "effective_density_of_conduction_states_at_300_K_per_cm3": 2.4e+20, "distance_to_the_next_conduction_band_of_its_spin_eV": 0.05, "hole_mass_mₑ": 3.5, "hole_masses_by_direction_mₑ": {"along a": 1.8, "along b": 4.8, "along c": 12}, "hole_density_of_states_mass_mₑ": 3.4, "effective_density_of_valence_states_at_300_K_per_cm3": 1.6e+20, "distance_to_the_next_valence_band_of_its_spin_eV": 0.0}, "structure": {"cell": {"a": 4.057, "b": 17.403, "c": 12.193}, "sites": [["Sr", "4a", 0, 0.1199, 0], ["Sr", "4a", 0, 0.1245, 0.3509], ["Y", "4a", 0, 0.1998, 0.6593], ["Mn", "4a", 0, 0.4468, 0.2518], ["S", "4a", 0, 0.0324, 0.6676], ["S", "4a", 0, 0.3038, 0.0125], ["S", "4a", 0, 0.3185, 0.3159], ["S", "4a", 0, 0.3497, 0.6748], ["S", "4a", 0, 0.4993, 0.9159]], "relaxed_in": "r²SCAN", "starting_structure": "a calculated one from the Alexandria database"}, "ground_state": {"method": "r²SCAN", "program": "dft", "energy_above_hull_meV_per_atom": 60, "magnetic_order": "antiferromagnetic"}, "notes_on_the_results": {"notes": ["The gap of these bands, 0.20 eV, is well under HSE06's, 0.82, but HSE06 can overstate the gaps of such compounds, so either may be the nearer.", "The real crystal may be a metal, without these band edges.", "The magnetic cell is twice as large as the crystal's primitive cell. That folds the bands, so the next band can be the same one, brought from another wavevector.", "The remaining notes are on the crystal's structure and ground state.", "Against the structure on which the magnetic orders were first compared, the lowest one's relaxation strains the crystal by up to 1.3% and shifts atoms by up to 0.14 Å.", "Calculated moments can open a gap as narrow as this crystal's in one that is really a metal, as r²SCAN's do in TaSe₂, though a real gap may also be wider."]}, "run_times": {"this_property": ["r²SCAN single point with band energies, 8 runs (36 atoms, 96 k-points, spin-polarised): from 3.0 min (bands at 24 k-points) to 8.8 min (bands at 258 k-points) on 16 vCPUs (AMD EPYC), summing to 51 min.", "BoltzTraP2, band interpolation and Boltzmann transport (36 atoms, 10 bands, 455 irreducible k-points): 10 s on 4 vCPUs (Intel Xeon).", "Together these used 14 vCPU-hours."]}}